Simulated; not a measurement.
{"formula": "SnS", "space_group": "P-1", "property": "Seebeck coefficient against doping and temperature", "of": {"carriers": "electrons"}, "method": {"name": "Boltzmann equation at a constant relaxation time, on HSE06's bands with spin–orbit coupling, as our own script fitted them to its levels and r²SCAN's", "program": "The DFT code and BoltzTraP2 26.3.1", "known_error": "In our tests on 16 doped crystals with gaps under 1 eV in r²SCAN, it missed 66 measured coefficients by 20 μV/K in the median, and nine in ten by under 70."}, "notes": ["BoltzTraP2 interpolated the bands from 633 k-points that symmetry leaves distinct, and misses further points near the edges by about 5 meV.", "Each mass is that of one parabolic band with as many electrons and the same conductivity or Seebeck coefficient.", "The values without an axis are for grains of all orientations side by side. In so low a symmetry the axes are the conductivity's principal ones, which are found anew at each doping and temperature.", "While one sign of carrier conducts, the coefficient depends on how the relaxation time changes with energy, and not on its length. The second set of values has scattering in proportion to the density of states, which in doped crystals missed measurements by more, nearly always falling short, and sometimes had the wrong sign.", "Doping only moves the Fermi level in the static crystal's bands, which is crude at 10²¹ per cm³. Phonon drag and polarons are left out, and whether the crystal can be so doped or so heated isn't calculated."], "caution": "Some of these results are doubtful; see the notes after them.", "values": {"net_doping_per_cm3": [1e+18, 1e+19, 1e+20, 1e+21], "seebeck_coefficient_microvolt_per_K": {"300 K": [-362, -176, -51, null], "600 K": [-454, -260, -106, null], "900 K": [-514, -325, -161, null]}, "seebeck_coefficient_with_scattering_by_density_of_states_microvolt_per_K": {"300 K": [-315, -137, -30, null], "600 K": [-403, -212, -55, null], "900 K": [-450, -257, -81, null]}, "seebeck_coefficient_by_axis_microvolt_per_K": {"best conducting": {"300 K": [-362, -175, -50, null], "600 K": [-452, -259, -100, null], "900 K": [-511, -317, -148, null]}, "second": {"300 K": [-362, -175, -50, null], "600 K": [-457, -265, -127, null], "900 K": [-518, -351, -203, null]}, "third": {"300 K": [-364, -178, -53, null], "600 K": [-461, -268, -125, null], "900 K": [-528, -354, -201, null]}}, "conductivity_over_relaxation_time_1e18_per_ohm_m_s": {"300 K": [0.13, 1.3, 12, null], "600 K": [0.13, 1.3, 12, null], "900 K": [0.13, 1.2, 12, null]}, "conductivity_over_relaxation_time_by_axis_1e18_per_ohm_m_s": {"best conducting": {"300 K": [0.31, 3.1, 30, null], "600 K": [0.31, 3.0, 29, null], "900 K": [0.29, 2.9, 27, null]}, "second": {"300 K": [0.044, 0.44, 4.1, null], "600 K": [0.043, 0.43, 4.3, null], "900 K": [0.046, 0.45, 4.7, null]}, "third": {"300 K": [0.033, 0.33, 3.3, null], "600 K": [0.033, 0.33, 3.4, null], "900 K": [0.036, 0.35, 3.7, null]}}, "undoped_seebeck_coefficient_microvolt_per_K": {"600 K": -197, "900 K": -188}, "undoped_seebeck_coefficient_with_scattering_by_density_of_states_microvolt_per_K": {"600 K": -531, "900 K": -424}, "undoped_seebeck_coefficient_by_axis_microvolt_per_K": {"best conducting": {"600 K": -809, "900 K": -599}, "second": {"600 K": 645, "900 K": 427}, "third": {"600 K": 246, "900 K": 98}}, "undoped_conductivity_over_relaxation_time_1e18_per_ohm_m_s": {"600 K": 0.00034, "900 K": 0.016}, "undoped_conductivity_over_relaxation_time_by_axis_1e18_per_ohm_m_s": {"best conducting": {"600 K": 0.00055, "900 K": 0.026}, "second": {"600 K": 0.00032, "900 K": 0.014}, "third": {"600 K": 0.00015, "900 K": 0.0068}}, "undoped_carriers_of_each_sign_per_cm3": {"600 K": 1600000000000000.0, "900 K": 8.3e+16}, "fermi_level_above_the_conduction_band_bottom_eV": {"300 K": [-0.04, 0.03, 0.21, null], "600 K": [-0.14, -0.01, 0.2, null], "900 K": [-0.26, -0.08, 0.17, null]}, "conductivity_mass_in_electron_masses": {"300 K": [0.22, 0.22, 0.23, null], "600 K": [0.22, 0.22, 0.23, null], "900 K": [0.23, 0.23, 0.24, null]}, "seebeck_mass_in_electron_masses": {"300 K": [0.36, 0.36, 0.37, null], "600 K": [0.37, 0.37, 0.41, null], "900 K": [0.41, 0.41, 0.49, null]}, "highest_power_factor_over_relaxation_time_1e10_W_per_m_K2_s": {"300 K": 10, "600 K": 32, "900 K": 55}, "doping_at_that_power_factor_per_cm3": {"300 K": 6e+20, "600 K": 6e+20, "900 K": 6e+20}, "seebeck_coefficient_at_that_power_factor_microvolt_per_K": {"300 K": -39, "600 K": -69, "900 K": -96}, "with_a_coefficient_of_at_least_100_microvolt_per_K": {"highest_power_factor_over_relaxation_time_1e10_W_per_m_K2_s": {"300 K": 4.2, "600 K": 14, "900 K": 55}, "doping_at_that_power_factor_per_cm3": {"300 K": 2e+19, "600 K": 1e+20, "900 K": 5e+20}, "seebeck_coefficient_at_that_power_factor_microvolt_per_K": {"300 K": -130, "600 K": -100, "900 K": -101}}, "gap_of_these_bands_eV": 0.99}, "structure": {"cell": {"a": 5.819, "b": 5.918, "c": 6.058, "alpha": 77.24, "beta": 77.13, "gamma": 89.79}, "sites": [["Sn", "2i", 0.2207, 0.4695, 0.2477], ["Sn", "2i", 0.2765, 0.0718, 0.7425], ["S", "2i", 0.2009, 0.9203, 0.1925], ["S", "2i", 0.3005, 0.5074, 0.804]], "relaxed_in": "r²SCAN+rVV10", "starting_structure": "a calculated one from the Alexandria database"}, "ground_state": {"method": "r²SCAN+rVV10", "program": "dft", "energy_above_hull_meV_per_atom": 17, "magnetic_order": "none"}, "notes_on_the_results": {"notes": ["The bands are r²SCAN's, corrected by a fit to HSE06's own levels at 52 k-points. Near the edges the fit misses a point that is left out of it by about 3 meV, on average.", "The bands have a gap of 0.99 eV, against a gap of 0.76 eV in r²SCAN with spin–orbit coupling. HSE06 was made self-consistent on a thin k-mesh, which can widen a narrow gap by about 0.05 eV.", "Within 0.3 eV of their bottom, the conduction bands have minima at the zone-boundary point k = (0, 0, 0.5) (one valley). Here k is in the reciprocal axes of the conventional cell. Valleys with a barrier of under 15 meV between them count as one.", "The undoped values hang on the gap, and the coefficient above all on the assumption that electrons and holes have the same relaxation time. At 600 and 900 K they hold only for a perfect crystal, since a real one's defects can outnumber so few carriers. At 300 K the gap is too wide for the sums to give them.", "A null Seebeck coefficient at one doping is where the Fermi level would lie over 0.5 eV beyond the gap, which wasn't calculated.", "The highest power factor is sought among the dopings of 10¹⁷ to 10²¹ per cm³ that give the coefficient the carriers' own sign, and leave the Fermi level within 0.5 eV of the gap. At 300 K it is still rising at one of those limits. At 300, 600 and 900 K its coefficient is under 100 μV/K in size, so the carriers' own conduction of heat would leave a poor thermoelectric.", "The remaining notes are on the crystal's structure and ground state.", "The crystal lies 17 meV per atom above another structure of this formula, a measured one (COD 8104281) in space group Pnma.", "At its size, the gap in r²SCAN+rVV10 is typically 20 to 40% too narrow, by our tests, and can be under half the real one."]}, "run_times": {"this_property": ["r²SCAN single point, 2 runs (8 atoms): 10 s (48 k-points) and 15 s (200 k-points) on 4 vCPUs (AMD EPYC).", "r²SCAN single point with band energies (8 atoms, 48 k-points, bands at 191 k-points): 9 s on 16 vCPUs (AMD EPYC).", "r²SCAN single point with band energies, 2 runs (8 atoms, 48 k-points): 11 s (bands at 30 k-points) and 14 s (bands at 75 k-points) on 4 vCPUs (AMD EPYC).", "r²SCAN+SOC single point with band energies, 8 runs (8 atoms, 48 k-points): from 8 s (bands at 14 k-points) to 47 s (bands at 151 k-points) on 16 vCPUs (Intel Xeon), summing to 3.7 min.", "Gaussian-process model of a hybrid's correction to the bands, 3 runs: 1 s each on 4 vCPUs (AMD EPYC), summing to 3 s.", "HSE06+SOC single point with band energies, 2 runs (8 atoms, 3×3×3 k-mesh, light settings): 1.8 min (bands at 21 k-points) and 2.1 min (bands at 17 k-points) on 16 vCPUs (Intel Xeon).", "BoltzTraP2, band interpolation and Boltzmann transport (8 atoms, 7 bands, 633 irreducible k-points): 5 s on 4 vCPUs (AMD EPYC).", "BoltzTraP2, band interpolation and search for valleys (8 atoms, 7 bands, 633 irreducible k-points): 4 s on 4 vCPUs (AMD EPYC).", "Together these used 2.1 vCPU-hours."]}}